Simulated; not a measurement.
{"formula": "KTaO3", "space_group": "Pm-3m", "property": "relaxed structure and formation energy", "method": {"name": "r²SCAN", "program": "dft", "known_error": "On oxides and halides in our tests, it missed measured formation enthalpies by 0.07 eV per atom and volumes by 1% on average. Its competing phases and elements may have used one too. Put on one zero, their energies agreed within 0.13 meV per atom in nine of ten, but about one magnetic run in fifty ended in another state."}, "notes": ["A learned potential took the relaxation's first steps, and DFT finished it. No distortion of lower symmetry was looked for, except any that an order of spins or orbitals brings, so the crystal may be unstable against one.", "The values with spin–orbit coupling rest on a further run, with no atom moved. All the others leave it out.", "The hull is built from a list of measured and predicted phases of these elements, in the same method. Most of those were relaxed by a learned potential and then loosely by DFT, which in a few left the potential's cell as it was.", "In our tests the cohesive energies of 22 transition metals missed by 0.4 eV per atom on average, and a compound carries its elements' errors in proportion.", "The formation energy is relative to bcc K, bcc Ta and O₂ molecules.", "The gap in r²SCAN is typically 20 to 30% too narrow, by our tests.", "With spin–orbit coupling a gap in r²SCAN is usually too narrow, so it needn't be nearer the real one than the gap without."], "caution": "Some of these results are doubtful; see the notes after them.", "values": {"formation_energy_eV_per_atom": -2.928, "energy_above_hull_meV_per_atom": 0, "cohesive_energy_eV_per_atom": 6.39, "band_gap_eV": 2.62, "gap_is_direct": false, "least_direct_gap_eV": 3.26, "density_g_per_cm3": 7.01, "volume_Å3_per_atom": 12.71, "magnetic_order": "none", "formation_energy_with_spin_orbit_eV_per_atom": -2.924, "band_gap_with_spin_orbit_eV": 2.48, "least_direct_gap_with_spin_orbit_eV": 3.06, "dimensions_of_bonding": 3, "is_polar": false, "nearest_neighbours_Å": {"Ta–O": 2.0, "K–O": 2.82}, "neighbours": {"K": "12 O at 2.82 Å [KO₁₂ cuboctahedron]", "Ta": "6 O at 2.00 Å [TaO₆ octahedron]", "O": "2 Ta at 2.00 Å (180° apart) and 4 K at 2.82 Å"}, "shortest_distances_of_other_pairs_Å": {"K–Ta": 3.46, "K–K": 3.99, "Ta–Ta": 3.99}, "lowest_mixture_of_other_formulas": [{"formula": "K2Ta4O11", "space_group": "R-3c", "share_of_atoms": 0.68, "formation_energy_eV_per_atom": -3.022, "structure_is_from": "the Materials Project"}, {"formula": "K3TaO4", "space_group": "P-1", "share_of_atoms": 0.32, "formation_energy_eV_per_atom": -2.459, "structure_is_by_analogy": true}], "energy_above_that_mixture_meV_per_atom": -86}, "measured": ["Measured at 298 K: a = 3.988 Å (Zhurova et al., Acta Crystallographica B, 2000; COD 2102087). The relaxed volume is 0.1% larger.", "The measured enthalpy of formation is −2.919 eV per atom, taken here to be of the form with space group Pm-3m (quoted by Sahu et al., Journal of Materials Chemistry C, 2015).", "The measured band gap is 3.55 eV, an indirect gap, at room temperature, by spectroscopic ellipsometry, on a bulk crystal, taken here to be of the form with space group Pm-3m (Tyunina et al., Science and Technology of Advanced Materials, 2015).", "The measured least direct gap is 4.35 eV, at an unstated temperature, by spectroscopic ellipsometry, on a single crystal (Jellison et al., Physical Review B, 2006).", "The measured electron mass is 0.8 mₑ, of the heavier of two degenerate bands (quoted by Harashima et al., arXiv:1205.0197, 2012).", "The measured electron mass is 0.55 mₑ, for the lighter of the two degenerate bands, on a bulk crystal (quoted by Harashima et al., arXiv:1205.0197, 2012).", "The measured heat capacity is 20.1 J/(K·mol of atoms), at 303 K, by differential scanning calorimetry (Wang et al., Journal of Applied Physics, 2008).", "The measured thermal conductivity of the lattice is 13.1 W/(m K), at 300 K, by the flash method, on a single crystal (Tachibana et al., Applied Physics Express, 2024).", "The measured highest Raman-active phonon that isn't an LO mode is 546 cm⁻¹, at room temperature, by hyper-Raman scattering, on a single crystal (quoted by Glinšek et al., Journal of Applied Physics, 2012).", "The measured static permittivity is about 4000, at a low temperature (quoted by Akbarzadeh et al., arXiv:cond-mat/0503381, 2005).", "The measured refractive index is 2.152, for light of 1,539 nm, on a single crystal (quoted by Wang et al., Light: Science & Applications, 2025).", "The measured elastic constant C₄₄ is 109 GPa, at room temperature (quoted by Hirel et al., arXiv:2502.02184, 2025).", "The measured elastic constants are C₁₁ = 434.4 GPa, C₁₂ = 102.7 GPa and C₄₄ = 99 GPa, by Brillouin scattering (quoted by Farhi et al., arXiv:cond-mat/0009009, 2000).", "A measured enthalpy of formation is usually for about 298 K, and from the elements in their standard states. It includes zero-point motion and the heat that the compound and its elements take up from 0 K, which a calculated formation energy leaves out.", "A measured gap includes the effects of vibrations and of spin–orbit coupling, which usually narrow it, and an optical one is lower again by the exciton's binding. Where the gap is indirect, a value that isn't said to be direct or indirect may be the lowest direct gap.", "Measured: band gap 3.57 eV (cubic perovskite, electroreflectance).", "Measured: band gap 3.5 eV (perovskite).", "Measured: band gap 3.6 eV (n-type).", "Measured: density 7.022 g/cm³ (cubic perovskite, calculated from crystal structure).", "Measured: density 7.015 g/cm³ (cubic, single crystal).", "Measured: density 7.013 g/cm³ (perovskite type, X-ray cell volume).", "Measured: formation enthalpy -1408 kJ/mol (perovskite, powder, calorimetry).", "Measured: formation enthalpy -1408 kJ/mol, or -2.919 eV/atom (perovskite, powder, calorimetry).", "Measured: volume 12.69 Å³/atom (298 K, diffraction)."], "structure": {"cell": {"a": 3.99}, "sites": [["K", "1a", 0, 0, 0], ["Ta", "1b", 0.5, 0.5, 0.5], ["O", "3c", 0, 0.5, 0.5]], "relaxed_in": "r²SCAN", "before_relaxation": {"source": "a measured one from the Crystallography Open Database", "space_group": "Pm-3m", "cell": {"a": 3.988}, "sites": [["K", "1a", 0, 0, 0], ["Ta", "1b", 0.5, 0.5, 0.5], ["O", "3c", 0, 0.5, 0.5]]}}, "notes_on_the_results": {"notes": ["Through its 6 O, Ta shares corners with 6 Ta (Ta–O–Ta 180°). That count leaves out K.", "Learned potentials relaxed some other structures of this formula and put them higher, and DFT didn't calculate them, so one may still be lower. The nearest is in space group C2/m, and is estimated to lie about 55 meV per atom higher.", "The relaxed crystal is itself among the listed phases, one from the Materials Project, and the Materials Project or the COD lists a sample in its space group.", "No moments survive from a start with parallel spins.", "The band gap is indirect, from R to Γ. The least direct gap lies at Γ."]}, "run_times": {"relaxation_and_ground_state": ["r²SCAN single point, 3 runs (5 atoms): from 3 s (128 k-points, spin-polarised) to 3 s (5×5×5 k-mesh) on 4 vCPUs, summing to 9 s.", "r²SCAN relaxation (5 atoms, 128 k-points, 4 steps): 4 s on 4 vCPUs (Intel Xeon Platinum 8488C).", "r²SCAN single point with band energies, 2 runs (5 atoms, 128 k-points): 3 s (bands at 44 k-points) and 4 s (bands at 4 k-points) on 4 vCPUs (Intel Xeon).", "r²SCAN+SOC single point with band energies, 2 runs (5 atoms, 5×5×5 k-mesh): 4 s (with a search for the band edges over many further k-points) and 13 s (bands at 8 k-points) on 4 vCPUs (AMD EPYC).", "Together these used 2.5 vCPU-minutes."]}}